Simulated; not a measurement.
{"formula": "La2Ag5Zn3", "space_group": "Ibam", "property": "orbital make-up of the electronic states", "method": {"name": "r²SCAN, with Löwdin's projections of the states", "program": "our DFT code", "known_error": "In our tests on 61 crystals, our DFT code and VASP agreed within 0.05 eV on a centre and 1 point on a share nine times in ten, but another choice of orbitals often changes a share by 10 to 60% of itself, and typically moves a centre by 0.1 eV, or by 0.3 for an early metal's d and 0.7 for a metal's p."}, "notes": ["Our DFT code projects the states on free atoms' orbitals, made orthogonal by Löwdin's method, and our own script averages over energy, so counts and shares are approximate.", "A shell's centre is the mean energy of the middle 80% of its filled states, over all its element's atoms, and its marks are the means around their 10% and 90% points. Its count includes its share of the bonds, so a formally empty shell has one too.", "In our tests against measurement (in arXiv:1505.05245 and arXiv:2007.11150), r²SCAN put the d states of Zn and Cd 1.6 to 3.2 eV too high.", "Energies are from the Fermi level, and states are counted down to −12 eV, or −17 for La 5d and Zn 3d. A shell may have gaps between its marks, so its centre is a mean and needn't be a level. Weight in a distant band can pull a mark far out, and the centre too.", "Densities of states are of both spins, and are converged to about 5%, except beside narrow peaks and in dips. Those at the Fermi level are averaged over about 0.1 eV, so beside a steep edge they take in its tail.", "The d shell of La is wide enough to take in part of the neighbours' states, so its weight in the filled states and at the Fermi level can be too high.", "The f shell of La is empty in the free atom, so its count is mixed in from other states, and its weight in the filled states and at the Fermi level depends much on the projection."], "caution": "Some of these results are doubtful; see the notes after them.", "values": {"filled_shells": {"La 5d": {"electrons_per_atom": 2.5, "centre_eV": -2.11, "lower_mark_eV": -5.8, "upper_mark_eV": -0.2}, "La 4f": {"electrons_per_atom": 0.2, "centre_eV": -1.75, "lower_mark_eV": -5.6, "upper_mark_eV": -0.1}, "Ag 4d": {"electrons_per_atom": 9.8, "centre_eV": -5.12, "lower_mark_eV": -6.1, "upper_mark_eV": -4.2}, "Zn 3d": {"electrons_per_atom": 10.0, "centre_eV": -7.5, "lower_mark_eV": -7.7, "upper_mark_eV": -6.9}}, "states_at_the_fermi_level_per_eV_per_atom": 0.51, "mean_states_per_eV_per_atom_in_ranges_from_the_fermi_level": {"−1.5 to 0 eV": 0.42, "−0.3 to 0 eV": 0.5, "0 to 0.3 eV": 0.52, "0 to 1.5 eV": 0.59}, "shares_at_the_fermi_level_percent": {"La 5d": 44, "La 4f": 5, "Ag 4d": 4, "the rest": 46}, "states_at_the_fermi_level_per_eV_per_atom_of_its_element": {"La 5d": 1.13, "La 4f": 0.13, "Ag 4d": 0.041, "Zn 3d": 0.006}}, "structure": {"cell": {"a": 10.686, "b": 13.487, "c": 5.8}, "sites": [["La", "8j", 0.215, 0.1452, 0], ["Ag", "4a", 0, 0, 0.25], ["Ag", "8g", 0, 0.2994, 0.25], ["Ag", "8j", 0.1806, 0.4157, 0], ["Zn", "4b", 0.5, 0, 0.25], ["Zn", "8j", 0.0901, 0.8492, 0]], "relaxed_in": "r²SCAN", "starting_structure": "a calculated one from the Alexandria database"}, "ground_state": {"method": "r²SCAN", "program": "our DFT code", "energy_above_hull_meV_per_atom": 47, "magnetic_order": "none"}, "notes_on_the_results": {"notes": ["Within 1.5 eV of the Fermi level the density of states, per eV and atom and averaged over about 0.1 eV, is highest (0.80) at the upper end of that range. Within 1.5 eV of the Fermi level it is lowest (0.30) at −1.25 eV.", "The rest of the states lies in shells that aren't named, such as most elements' outer s, or in no orbital, as between the atoms. At the Fermi level it is so large that the named shells are a poor description. Most metals' empty p shells aren't projected on, so their neighbours' counts and shares take in part of that weight."]}, "run_times": {"this_property": ["Our DFT code, r²SCAN single point with density of states (20 atoms, 7×7×7 k-mesh, 13×13×13 k-mesh for the density of states): 5.4 min on 16 vCPUs (Intel Xeon)."]}}